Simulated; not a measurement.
{"material": "MoSeS on SnSe₂", "family": "stacked monolayers of unlike semiconductors", "design": {"first": "SnSe2", "second": "MoSeS"}, "what": "The band offsets of one monolayer on another. The barrier for an electron is the second sheet's conduction edge less the first's, and for a hole the first's valence edge less the second's. Where a sheet's two faces are of different elements, the one named last faces the other sheet. A polar sheet's free structure may be given either way up. No sheet's stability was tested. Structures are Cartesian, in Å.", "method": "Each free sheet is relaxed in r²SCAN+rVV10 within its structure type, after a rough relaxation in PBEsol. Its band edges against the vacuum are HSE06's, with r²SCAN's shift by spin–orbit coupling. A slightly strained common cell, relaxed in r²SCAN+rVV10, adds the dipole that joining makes. It stands for a twisted or incommensurate stack, on which the spacing and binding depend. The sheets' mixing of states and screening of each other are left out, as are excitons, and an alloy is one ordered cell. All is in VASP, without spin polarisation.", "check_against_measurements": {"summary": "No barrier for electrons was scored against a measurement in this family. Five between dichalcogenides of Mo, W or Pt were missed by 0.07 eV on average (Baranowski 2017, Li 2021, Catanzaro 2023, Zhao 2024, Zhang 2025). The one that was found for another sheet, from MoS₂ into BN, is converted from two measurements for holes that disagree (Xing 2020, Huberich 2026), and the calculation is 1.3 eV under their mean. The barrier for holes failed its check, mostly through doubtful measurements that it missed by up to 2.8 eV, as from WSe₂ into SnS₂ (Zribi 2019). It was 0.4 to 0.5 eV too small into BN from three dichalcogenides (Ulstrup 2019, Sushko 2020, Magorrian 2022), and 0.4 too large from MoSe₂ into PbI₂ (Xiao 2020). From WS₂ into GaS it is 0.97 eV, against 0.58 for stoichiometric GaS and 0.92 for a sulphur-poor film (Lu 2021). The least change below is a guess from those misses. No binding energy was checked.", "properties": {"barrier for electrons": {"bar": "unchecked", "least_change_taken_as_resolved": "0.6 eV"}}, "failed": {"barrier for holes": "an error in a change of 1.12 eV, against a bar of 0.35 and 1.07 for predicting no change, mostly through three doubtful measurements among nine"}}, "caution": "Some of these results are doubtful; see the notes after them.", "first": {"name": "SnSe2", "formula": "SnSe2", "structure_type": "octahedra, like CdI₂", "edges_against_the_facing_vacuum_eV": {"r2SCAN": {"valence": -6.34, "conduction": -5.214}, "HSE06": {"valence": -6.574, "conduction": -5.08}, "HSE06_with_spin_orbit_shift": {"valence": -6.52, "conduction": -5.068}}, "edges_in_this_cell's_zone": ["Γ", "M"], "gap_eV": 1.452, "least_direct_gap_eV": 1.83, "vacuum_rise_from_far_to_facing_side_eV": -0.0, "before_relaxing": {"symbols": ["Se", "Sn", "Se"], "cell": [[3.7037, 0.0, 0.0], [-1.85185, 3.207498, 0.0], [0.0, 0.0, 16.922763]], "positions": [[-0.0, 2.138332, 7.0], [0.0, 0.0, 8.461381], [1.85185, 1.069166, 9.922763]]}, "relaxed": {"symbols": ["Se", "Sn", "Se"], "cell": [[3.819432, 0.0, 0.0], [-1.909716, 3.307725, 0.0], [0.0, 0.0, 17.158352]], "positions": [[-0.0, 2.20515, 7.0], [-0.0, 0.0, 8.579176], [1.909716, 1.102575, 10.158352]]}}, "second": {"name": "MoSeS", "formula": "MoSeS", "structure_type": "trigonal prisms, like MoS₂", "edges_against_the_facing_vacuum_eV": {"r2SCAN": {"valence": -6.197, "conduction": -4.538}, "HSE06": {"valence": -6.444, "conduction": -4.41}, "HSE06_with_spin_orbit_shift": {"valence": -6.354, "conduction": -4.416}}, "edges_in_this_cell's_zone": ["K", "K"], "gap_eV": 1.938, "least_direct_gap_eV": 1.938, "vacuum_rise_from_far_to_facing_side_eV": 0.748, "before_relaxing": {"symbols": ["S", "Mo", "Se"], "cell": [[3.1571, 0.0, 0.0], [-1.57855, 2.734129, 0.0], [0.0, 0.0, 17.374148]], "positions": [[-0.0, 1.822753, 7.0], [0.0, 0.0, 8.576602], [-0.0, 1.822753, 10.374148]]}, "relaxed": {"symbols": ["S", "Mo", "Se"], "cell": [[3.239897, 0.0, 0.0], [-1.619949, 2.805833, 0.0], [0.0, 0.0, 17.215508]], "positions": [[-0.0, 1.870555, 7.0], [-0.0, 0.0, 8.522285], [-0.0, 1.870555, 10.215508]]}}, "alignment": "type II, with electrons in SnSe₂ and holes in MoSeS, 1.22 eV apart", "barriers_from_first_into_second_eV": {"electron": 0.713, "hole": -0.227}, "stack": {"principal_strains": [[-0.0102, -0.0102], [0.0105, 0.0105]], "spacing_A": 3.388, "rigid_binding_meV_per_A2": 15.08, "rise_of_second_sheet_by_the_dipole_eV": 0.061, "before_relaxing": {"symbols": ["Se", "Sn", "Se", "Se", "Sn", "Se", "Se", "Sn", "Se", "S", "Mo", "Se", "S", "Mo", "Se", "S", "Mo", "Se", "S", "Mo", "Se"], "cell": [[6.547973, 0.0, 0.0], [3.273987, 5.670711, 0.0], [0.0, 0.0, 23.71286]], "positions": [[2.182658, 0.0, 7.0], [0.0, 0.0, 8.579176], [4.365316, 3.780474, 10.158352], [5.456645, 1.890237, 7.0], [3.273987, 1.890237, 8.579176], [4.365316, 0.0, 10.158352], [2.182658, 3.780474, 7.0], [6.547974, 3.780474, 8.579176], [1.091329, 1.890237, 10.158352], [3.583986, 2.060237, 13.497352], [1.946994, 3.005356, 15.019637], [3.583986, 2.060237, 16.71286], [6.857973, 2.060237, 13.497352], [5.22098, 3.005356, 15.019637], [6.857973, 2.060237, 16.71286], [5.22098, 4.895592, 13.497352], [0.31, 0.17, 15.019637], [5.22098, 4.895592, 16.71286], [8.494967, 4.895592, 13.497352], [3.583987, 0.17, 15.019637], [8.494967, 4.895592, 16.71286]]}, "relaxed": {"symbols": ["Se", "Sn", "Se", "Se", "Sn", "Se", "Se", "Sn", "Se", "S", "Mo", "Se", "S", "Mo", "Se", "S", "Mo", "Se", "S", "Mo", "Se"], "cell": [[6.547973, 0.0, 0.0], [3.273987, 5.670711, 0.0], [0.0, 0.0, 23.762564]], "positions": [[2.182224, -0.001026, 7.0], [0.000401, -0.000365, 8.590855], [4.363904, 3.778741, 10.184035], [5.457293, 1.890347, 7.001406], [3.273729, 1.889863, 8.592279], [4.362553, 0.002758, 10.182596], [2.182379, 3.781325, 7.001066], [6.547718, 3.781121, 8.590872], [1.095976, 1.889155, 10.179227], [3.583513, 2.059017, 13.565339], [1.946746, 3.004436, 15.080909], [3.58402, 2.060404, 16.761693], [6.853139, 2.061311, 13.575313], [5.21966, 3.006192, 15.081029], [6.857971, 2.060364, 16.762564], [5.223598, 4.898183, 13.568066], [0.310188, 0.170051, 15.081044], [5.221084, 4.89589, 16.761883], [8.497242, 4.892737, 13.57086], [3.585003, 0.170033, 15.08052], [8.495315, 4.895625, 16.762119]]}}, "notes_on_the_results": {"warnings": ["One barrier is too near zero for this method to settle the type of alignment."]}, "run_times": ["r²SCAN+rVV10 relaxation of a free sheet in VASP, on 8×8 k-points (3 atoms): 211 s on 16 vCPUs (AMD EPYC).", "r²SCAN and HSE06 bands of a free sheet in VASP, on 12×12 k-points (3 atoms): 139 s on 16 vCPUs (Intel Xeon).", "r²SCAN bands of a free sheet with spin–orbit coupling in VASP, on 24×24 k-points (3 atoms): 206 s on 16 vCPUs (AMD EPYC).", "r²SCAN+rVV10 relaxation of a free sheet in VASP, on 10×10 k-points (3 atoms): 259 s on 16 vCPUs (AMD EPYC).", "r²SCAN and HSE06 bands of a free sheet in VASP, on 18×18 k-points (3 atoms): 279 s on 16 vCPUs (Intel Xeon).", "r²SCAN bands of a free sheet with spin–orbit coupling in VASP, on 36×36 k-points (3 atoms): 435 s on 16 vCPUs (Intel Xeon).", "r²SCAN+rVV10 search for the stack's spacing in VASP, on 4×4 k-points (21 atoms): 1,105 s on 16 vCPUs (AMD EPYC).", "r²SCAN+rVV10 relaxation of the stack in VASP, on 4×4 k-points (21 atoms): 479 s on 16 vCPUs (Intel Xeon).", "r²SCAN+rVV10 energy and dipole of the stack in VASP, on 4×4 k-points (21 atoms): 235 s on 16 vCPUs (AMD EPYC).", "r²SCAN+rVV10 energy and dipole of the stack's lower sheet in VASP, on 4×4 k-points (9 atoms): 82 s on 16 vCPUs (AMD EPYC).", "r²SCAN+rVV10 energy and dipole of the stack's upper sheet in VASP, on 4×4 k-points (12 atoms): 197 s on 16 vCPUs (AMD EPYC)."]}